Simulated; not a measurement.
{"formula": "Sr3Rh4Sb4", "space_group": "Immm", "property": "Bader charges", "method": {"name": "r²SCAN, with Bader's analysis of the density", "program": "our DFT code", "known_error": "In our tests on over 100 crystals, our DFT code's and VASP's mean charges of an element differed by 0.01 e in the median, and by about 0.3 e at most, in perchlorates, where our DFT code's match a calculation with all the electrons."}, "notes": ["Sites are numbered by element in the order of the structure's list, and are given only where an element's atoms differ by 0.05 e or more.", "A Bader charge is not an oxidation state: in a salt it's usually smaller, and in an alloy it also counts how the atoms share the space.", "Our own script averages the atoms' charges, and gives any maximum of the density on a bond between two like atoms of a non-metal or metalloid to those atoms.", "Electrons between the atoms, as in an electride, count as an atom's unless the density has a maximum there.", "The values leave out spin–orbit coupling."], "values": {"mean_charges_e": {"Sr": 1.42, "Rh": -0.78, "Sb": -0.28}, "charges_of_unlike_sites_e": {"Rh1": -0.6, "Rh2": -0.97, "Sb1": -0.6, "Sb2": 0.04}, "mean_basin_volumes_Å3": {"Sr": 19.1, "Rh": 24.5, "Sb": 28.2}}, "structure": {"cell": {"a": 4.453, "b": 4.52, "c": 26.626}, "sites": [["Sr", "2a", 0, 0, 0], ["Sr", "4j", 0.5, 0, 0.1468], ["Rh", "4i", 0, 0, 0.2485], ["Rh", "4j", 0.5, 0, 0.3983], ["Sb", "4i", 0, 0, 0.4456], ["Sb", "4j", 0.5, 0, 0.3024]], "relaxed_in": "r²SCAN", "starting_structure": "a calculated one from the Alexandria database"}, "ground_state": {"method": "r²SCAN", "program": "our DFT code", "energy_above_hull_meV_per_atom": 25, "magnetic_order": "none"}, "run_times": {"this_property": ["Our DFT code, r²SCAN single point with Bader charges (11 atoms, 324 k-points): 60 s on 4 vCPUs (AMD EPYC)."]}}